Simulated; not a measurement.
{"formula": "Sc6Pb5", "space_group": "Ibam", "property": "relaxed structure and formation energy", "method": {"name": "r²SCAN", "program": "our DFT code", "known_error": "On alloys and other crystals with few anions or none in our tests, it missed measured formation enthalpies by 0.05 eV per atom and volumes by 1.5% on average. Its competing phases and elements may have used any of our builds. Put on one zero, their energies agreed within 0.13 meV per atom in nine of ten, but about one magnetic run in fifty ended in another state."}, "notes": ["A learned potential took the relaxation's first steps, and DFT finished it. No distortion of lower symmetry was looked for, except any that an order of spins or orbitals brings, so the crystal may be unstable against one.", "The values with spin–orbit coupling rest on a further run, with no atom moved. All the others leave it out. In our tests on six compounds, our DFT code and VASP differed by 0.01 eV per atom on average in the coupling's effect on the formation energy.", "The hull is built from a list of measured and predicted phases of these elements, in the same method. Most of those were relaxed by a learned potential and then loosely by DFT, which in a few left the potential's cell as it was.", "In our tests the cohesive energies of 22 transition metals missed by 0.4 eV per atom on average, and a compound carries its elements' errors in proportion.", "Without spin–orbit coupling, which lowers free atoms of Tl, Pb, Bi and Po, the cohesive energy is too high.", "The states at the Fermi level are averaged over about 0.1 eV.", "A label such as Sc1 counts that element's sites, in the structure's order.", "The formation energy is relative to hcp Sc (ferromagnetic in r²SCAN, unlike the real metal; the moments lower that metal by about 40 meV per Sc atom) and fcc Pb.", "Our list of phases has no other structure of this formula, so none was compared."], "values": {"formation_energy_eV_per_atom": -0.567, "energy_above_hull_meV_per_atom": 0, "cohesive_energy_eV_per_atom": 4.04, "band_gap_eV": 0.0, "states_at_fermi_level_per_eV_per_atom": 0.62, "unenhanced_sommerfeld_coefficient_mJ_per_K2_per_mol_of_atoms": 1.46, "density_g_per_cm3": 8.03, "volume_Å3_per_atom": 24.56, "magnetic_order": "none", "formation_energy_with_spin_orbit_eV_per_atom": -0.59, "band_gap_with_spin_orbit_eV": 0.0, "states_at_fermi_level_with_spin_orbit_per_eV_per_atom": 0.61, "dimensions_of_bonding": 3, "is_polar": false, "nearest_neighbours_Å": {"Sc–Pb": 2.87}, "neighbours": {"Sc1": "6 Pb (2 at 2.93, 2 at 3.03 and 2 at 3.14 Å) and 6 Sc (2 at 3.11, 2 at 3.64 and 2 at 3.70 Å)", "Sc2": "7 Pb at 2.87 to 3.43 Å and 7 Sc at 3.64 to 3.78 Å", "Sc3": "7 Pb at 2.88 to 3.34 Å and 7 Sc at 3.70 to 3.88 Å", "Pb1": "8 Sc (4 at 3.08 and 4 at 3.33 Å) and 2 Pb at 3.11 Å", "Pb2": "7 Sc at 2.87 to 3.34 Å and 3 Pb (1 at 3.47 and 2 at 3.61 Å)", "Pb3": "9 Sc at 2.91 to 3.43 Å"}, "lowest_mixture_of_other_formulas": [{"formula": "Sc5Pb4", "space_group": "Cmce", "share_of_atoms": 0.818, "formation_energy_eV_per_atom": -0.572, "structure_is_by_analogy": true}, {"formula": "ScPb", "space_group": "I4_1/amd", "share_of_atoms": 0.182, "formation_energy_eV_per_atom": -0.523, "structure_is_from": "Alexandria"}], "energy_above_that_mixture_meV_per_atom": -4}, "structure": {"cell": {"a": 8.955, "b": 19.373, "c": 6.228}, "sites": [["Sc", "8g", 0, 0.3045, 0.25], ["Sc", "8j", 0.1113, 0.1429, 0], ["Sc", "8j", 0.2324, 0.4404, 0], ["Pb", "4a", 0, 0, 0.25], ["Pb", "8j", 0.102, 0.5761, 0], ["Pb", "8j", 0.1964, 0.7939, 0]], "relaxed_in": "r²SCAN", "before_relaxation": {"source": "a measured one from the Crystallography Open Database", "space_group": "Ibam", "cell": {"a": 8.889, "b": 19.274, "c": 6.177}, "sites": [["Sc", "8g", 0, 0.3049, 0.25], ["Sc", "8j", 0.1104, 0.1426, 0], ["Sc", "8j", 0.2335, 0.4401, 0], ["Pb", "4a", 0, 0, 0.25], ["Pb", "8j", 0.1019, 0.5754, 0], ["Pb", "8j", 0.1968, 0.7936, 0]]}}, "measured": ["Measured at an unlisted temperature: a = 8.889 Å, b = 19.274 Å and c = 6.177 Å (Pani et al., Acta Crystallographica C, 1995; COD 2003935). The relaxed volume is 2.1% larger. In the measured cell, the relaxed fractional coordinates put every atom within 0.02 Å of its measured place."], "notes_on_the_results": {"notes": ["The relaxed crystal is itself among the listed phases, one from the Materials Project, and the Materials Project or the COD lists a sample in its space group.", "No lower state came from starting with parallel or opposed spins."]}, "run_times": {"relaxation_and_ground_state": ["The learned potential PET-MAD, first guess at the structure, which DFT may not use (22 atoms): 12 s on 4 vCPUs (AMD EPYC).", "Our DFT code, r²SCAN single point, 2 runs (22 atoms): 19 s (64 k-points, light settings) and 32 s (24 k-points, spin-polarised) on 4 vCPUs (AMD EPYC).", "Our DFT code, r²SCAN single point, 13 runs: from 15 s to 32 s (both of those: 22 atoms, 64 k-points, spin-polarised, light settings) on 16 vCPUs (AMD EPYC), summing to 4.7 min.", "Our DFT code, r²SCAN relaxation (22 atoms, 72 k-points, 5 steps): 22 s on 16 vCPUs (AMD EPYC).", "Our DFT code, r²SCAN single point with band energies (22 atoms, 96 k-points, bands at 77 k-points): 27 s on 16 vCPUs (AMD EPYC).", "Our DFT code, r²SCAN single point with density of states (22 atoms, 48 k-points, 384-point k-mesh for the density of states): 20 s on 16 vCPUs (AMD EPYC).", "Our DFT code, r²SCAN+SOC single point with density of states (22 atoms, 48 k-points, 384-point k-mesh for the density of states): 70 s on 16 vCPUs (AMD EPYC).", "Together these used 1.9 vCPU-hours."]}}